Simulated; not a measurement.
{"formula": "Lu3Ni8Al", "space_group": "P6_3/mmc", "property": "optical response and colour of a metal", "method": {"name": "r²SCAN", "program": "dft", "known_error": "In our tests on 21 metals, its reflectance near 633 nm missed the measured one by 4 percentage points in the median, but by 19 to 28 in copper, TiN and AuAl₂, and in an earlier test by 38 in VN."}, "notes": ["The spectrum is that of independent particles, without local fields or spin–orbit coupling. The free electrons' damping isn't calculated, but taken as 0.1 eV. The transitions between bands are smeared by 0.1 eV, and their lifetimes, which would smooth peaks and dips, are left out.", "A reflectance is a flat surface's at normal incidence, and the colour is that of its mirror reflection in daylight. They and ε are means over polarisations. The film is free-standing and has that mean ε, and the sunlight is AM1.5G. The sphere is far smaller than the wavelength, and a value for a range is a mean over photon energy.", "The lowest plasmon is taken as the first energy at which ε₁ rises through zero with an ε₂ under 2, or under 5 if that zero is sharp. The strongest peak of energy loss can lie far higher. Over 8 eV ε₁ often grazes zero, so the plasmon can be many eV wide, and another zero could have counted. Its energy hasn't been tested against measurement."], "caution": "The crystal's structure or ground state is in some doubt; see the notes after the results.", "structure": {"cell": {"a": 4.952, "c": 15.711}, "sites": [["Lu", "2c", "1/3", "2/3", 0.25], ["Lu", "4f", "1/3", "2/3", 0.0413], ["Ni", "2a", 0, 0, 0], ["Ni", "2b", 0, 0, 0.25], ["Ni", "12k", 0.1656, 0.3312, 0.6258], ["Al", "2d", "1/3", "2/3", 0.75]], "relaxed_in": "r²SCAN", "starting_structure": "a calculated one from the Materials Project"}, "values": {"unscreened_plasma_energy_of_free_electrons_eV": 2.44, "least_unscreened_plasma_energy_over_polarisations_eV": 2.1, "polarisation_of_plasmon_and_onset": "along c", "lowest_plasmon_eV": 14.09, "interband_onset_eV": null, "reflectance_percent": {"450 nm": 54, "550 nm": 60, "633 nm": 61, "650 nm": 61}, "permittivity_at_633_nm": {"ε1": -5.7, "ε2": 22}, "interband_ε2": {"0.5 eV": 95, "0.75 eV": 72, "1 eV": 48, "1.25 eV": 34, "1.5 eV": 29, "2 eV": 21, "3 eV": 11, "5 eV": 6.1}, "plasmonic_quality_−ε1/ε2_at_633_nm": 0.26, "colour_CIELAB": {"L*": 81, "a*": -1, "b*": 4, "C*": 4}, "sunlight_absorbed_by_an_opaque_piece_percent": 37, "daylight_through_a_10_nm_film_percent": 22, "width_of_hyperbolic_range_eV": 0.0, "absorption_of_a_small_sphere_in_water_um2_per_um3": {"400 to 700 nm": 17, "700 to 1350 nm": 4.4}, "mean_interband_ε2_from_800_to_2500_nm": 52}, "ground_state": {"method": "r²SCAN", "program": "dft", "energy_above_hull_meV_per_atom": 13, "magnetic_order": "none"}, "notes_on_the_results": {"notes": ["The free electrons' plasma energy is 2.44 eV (2.1 across c and 3.0 along c). The plasmon is given for light polarised along c, where the crystal conducts best. That polarisation's ε₁ first rises through zero at 9.71 eV, but with an ε₂ of 2.4 that is too damped to count as a plasmon. With such a loss a zero counts only if its width is under a fifth of its energy, and this one's width is 5.61 eV. The lowest zero that is sharp, or has little loss, is the plasmon at 14.09 eV.", "For light polarised along c, the ε₂ of the transitions between bands is already over 1 at 0.3 eV, the lowest energy that is looked at, so no onset is given. A clear window, in which it stays under 1 just above the plasmon, is looked for only where the plasmon lies under 5 eV.", "At 633 nm, depending on the polarisation, it reflects 60% across c and 63% along c, a contrast of 3 points.", "The absorption of a small sphere of it in water has no strong, clear peak between 0.5 and 5 eV, but rises to 87 μm² per μm³ by 5 eV. The sphere's plasmon needs ε₁ near −3.5 and a small ε₂.", "From 0.54 eV to 0.73 eV, ε₁ is negative for one polarisation and positive for another, and that is the widest of several such stretches. But to count as hyperbolic it has to be larger in size than ε₂ in both, and no such range is 0.05 eV wide. Within that stretch it comes nearest at 0.64 eV, where ε is 3.6 + 76i across c and −24 + 88i along c.", "The remaining notes are on the crystal's structure and ground state.", "Learned potentials relaxed some other structures of this formula and put them higher, and DFT didn't calculate them, so one may still be lower."]}, "run_times": {"this_property": ["r²SCAN single point with independent-particle optics (24 atoms, 243 k-points, 437 bands, k·p interpolation between the k-points): 5.2 min on 4 vCPUs (AMD EPYC)."]}}